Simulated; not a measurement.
{"formula": "MnHCO3", "space_group": "P2_1/c", "property": "band gap", "method": {"name": "HSE06, without phonons or spin–orbit coupling", "program": "dft", "known_error": "In our tests on eight chalcogenides of divalent manganese, HSE06 missed the measured gap by 0.3 eV on average, and was about 1 eV too narrow in the one oxide."}, "notes": ["Whether the gap is direct is judged in the zone of the magnetic cell, which is twice as large as the crystal's primitive cell and folds its bands.", "Excitations within a partly filled d shell can absorb light far below this gap.", "The remaining notes are on the crystal's structure and ground state.", "r²SCAN+U+rVV10 can choose the wrong magnetic order, or give one to a crystal that really has none."], "values": {"band_gap_eV": 3.16, "gap_type": "direct", "least_direct_gap_eV": 3.16, "sizes_of_the_largest_moments_within_atomic_spheres_μB": {"Mn": 4.23}}, "structure": {"cell": {"a": 10.723, "b": 5.689, "c": 13.759, "beta": 119.48}, "sites": [["Mn", "4e", 0.039, 0.228, 0.2018], ["Mn", "4e", 0.2881, 0.7402, 0.3003], ["Mn", "4e", 0.3721, 0.221, 0.7046], ["H", "4e", 0.1306, 0.5255, 0.112], ["H", "4e", 0.1839, 0.4931, 0.8908], ["H", "4e", 0.4757, 0.0011, 0.1149], ["C", "4e", 0.1604, 0.576, 0.5423], ["C", "4e", 0.1841, 0.1087, 0.9705], ["C", "4e", 0.4948, 0.5984, 0.037], ["O", "4e", 0.0739, 0.7382, 0.4927], ["O", "4e", 0.1213, 0.0671, 0.8674], ["O", "4e", 0.1333, 0.5573, 0.8156], ["O", "4e", 0.1806, 0.0422, 0.6866], ["O", "4e", 0.2302, 0.5443, 0.6467], ["O", "4e", 0.2614, 0.2167, 0.5177], ["O", "4e", 0.412, 0.7328, 0.4901], ["O", "4e", 0.4277, 0.0703, 0.3591], ["O", "4e", 0.4739, 0.5694, 0.3107]], "relaxed_in": "r²SCAN+U+rVV10 (U = 1.7 eV on Mn)", "starting_structure": "a measured one from the Crystallography Open Database"}, "ground_state": {"method": "r²SCAN+U+rVV10", "program": "dft", "energy_above_hull_meV_per_atom": 72, "band_gap_eV": 1.97, "magnetic_order": "antiferromagnetic"}, "run_times": {"this_property": ["HSE06 single point (144 atoms, 4 k-points, spin-polarised): 1.8 min on 32 vCPUs (Intel Xeon)."]}}